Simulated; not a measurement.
{"formula": "Ba3Ta2Se9", "space_group": "P2_1/c", "property": "relaxed structure and ground state", "method": {"name": "PBE0", "program": "dft", "in_general": "The crystal is relaxed with density functional theory in a plane-wave PAW code, using PBE0, a hybrid functional with a quarter of exact exchange, with spin. DFT starts from a learned potential's guess (PET-MAD or PET-OMat) where that lies near the starting structure, and from the starting structure too where the guess goes far. A few collinear magnetic orders are tried wherever a moment survives, and the relaxation keeps the starting symmetry unless such an order lowers it. All this is at 0 K, for perfectly ordered crystals, without zero-point energy, spin–orbit coupling, a Hubbard U or long-range dispersion forces. Here r²SCAN relaxes each crystal first and searches its magnetic orders. PBE0 then relaxes it again on a coarser k-mesh, and its energy is corrected to the usual mesh by the change that r²SCAN shows between the two. In HSE06, where we tested it, that leaves an error of about 2 meV per atom in an insulator, and up to 20 in a metal. Where both functionals give a crystal no moments and a gap of over 0.15 eV, and r²SCAN shows that the coarser mesh displaces its structure, that is corrected in the same way.", "caveats": ["PBE0 is meant for wide gaps. In our tests, those that it put under 5 eV were 0.5 eV too wide on average, though ZnO's and AgCl's were a little too narrow."]}, "values": {"volume_Å3_per_atom": 29.3, "density_g_per_cm3": 6.01, "formation_energy_eV_per_atom": -1.47, "band_gap_eV": 2.58, "least_direct_gap_eV": 2.58, "magnetic_order": "none"}, "structure": {"cell": {"a": 7.405, "b": 12.546, "c": 17.809, "beta": 97.4}, "sites": [["Ba", "4e", 0.2316, 0.0918, 0.0823], ["Ba", "4e", 0.2395, 0.0551, 0.4218], ["Ba", "4e", 0.2478, 0.7468, 0.7441], ["Ta", "4e", 0.2179, 0.0583, 0.8493], ["Ta", "4e", 0.2707, 0.07, 0.6558], ["Se", "4e", -0.001, 0.0257, 0.2502], ["Se", "4e", 0.0094, 0.6462, 0.5836], ["Se", "4e", 0.0031, 0.1885, 0.6176], ["Se", "4e", 0.2005, 0.5842, 0.0759], ["Se", "4e", 0.2403, 0.2309, 0.7581], ["Se", "4e", 0.3218, 0.5763, 0.4391], ["Se", "4e", 0.4468, 0.2169, 0.8767], ["Se", "4e", 0.4878, 0.5065, 0.2629], ["Se", "4e", 0.4854, 0.16, 0.5855]], "relaxed_in": "PBE0", "starting_structure": "a measured one from the Crystallography Open Database", "before_relaxation": {"space_group": "P2_1/c", "cell": {"a": 7.358, "b": 12.374, "c": 17.593, "beta": 97.36}, "sites": [["Ba", "4e", 0.2377, 0.0887, 0.084], ["Ba", "4e", 0.2449, 0.0703, 0.4203], ["Ba", "4e", 0.246, 0.7416, 0.7472], ["Ta", "4e", 0.2196, 0.0565, 0.8505], ["Ta", "4e", 0.2747, 0.0656, 0.6539], ["Se", "4e", 0.0017, 0.025, 0.2511], ["Se", "4e", 0.0022, 0.6521, 0.582], ["Se", "4e", 0.0106, 0.1902, 0.6153], ["Se", "4e", 0.2022, 0.5868, 0.0711], ["Se", "4e", 0.256, 0.2295, 0.7588], ["Se", "4e", 0.3127, 0.5838, 0.4398], ["Se", "4e", 0.4675, 0.2045, 0.8821], ["Se", "4e", 0.4916, 0.5177, 0.2596], ["Se", "4e", 0.4952, 0.1578, 0.585]]}}, "measured": ["Measured at an unlisted temperature: a = 7.358 Å, b = 12.374 Å, c = 17.593 Å and β = 97.36° (Chung and Lee, Inorganic Chemistry, 2013; COD 4337480). The relaxed volume is 3.3% larger. In the measured cell, the relaxed fractional coordinates put every atom within 0.23 Å of its measured place. One Se atom's nearest Se in the measured crystal lies at 2.52 Å, and in the relaxed one those two lie 2.45 Å apart. Either the calculation or the measurement may be at fault, since published coordinates are often much less sure than the cell."], "notes_on_the_results": {"notes": ["Relaxed Ba₃Ta₂Se₉: space group P2_1/c, 56 atoms in the primitive cell, 29.30 Å³ per atom, 6.01 g/cm³", "Neighbours: Ba1 has 10 Se at 3.32 to 4.07 Å [2 more Se at 4.46 to 4.56 Å]. Ba2 has 11 Se at 3.28 to 4.17 Å and 2 Ta at 4.15 and 4.16 Å [1 more Se at 4.43 Å]. Ba3 has 12 Se at 3.34 to 4.10 Å [distorted BaSe₁₂ anticuboctahedron]. Ta1 has 6 Se at 2.38 to 2.80 Å [TaSe₆ octahedron, uneven bonds, angles 55 to 108°]. Ta2 has 6 Se at 2.42 to 3.01 Å [TaSe₆ octahedron, uneven bonds, angles 67 to 102°]. Se1 has 2 Ta at 2.47 and 3.01 Å (79° apart) and 4 Ba at 3.35 to 3.89 Å. Se2 and Se4 have 1 Ta at 2.42 to 2.45 Å and 4 Ba (3 at 3.28 to 3.65 and 1 at 4.16 to 4.17 Å). Se3 has 1 Ta at 2.50 Å, 1 Se at 2.91 Å (Ta–Se–Se 60°) and 3 Ba (1 at 3.34, 1 at 3.35 and 1 at 3.57 Å). Se5 has 2 Se at 2.45 and 2.91 Å, 2 Ta at 2.72 and 2.75 Å and 3 Ba (1 at 3.62, 1 at 3.80 and 1 at 3.83 Å). Se6 has 1 Ta at 2.38 Å and 4 Ba (2 at 3.38 to 3.44 and 2 at 4.07 to 4.10 Å). Se7 has 1 Se at 2.45 Å, 1 Ta at 2.62 Å (Se–Se–Ta 65°) and 2 Ba at 3.34 and 3.39 Å. Se8 has 2 Ta at 2.52 and 2.80 Å (83° apart) and 4 Ba at 3.40 to 4.12 Å. Se9 has 1 Ta at 2.43 Å and 4 Ba at 3.39 to 3.63 Å. The shortest Ta–Ta distance is 3.52 Å.", "DFT ends in this structure both from the starting structure and from a learned potential's guess. Those two relaxations were in r²SCAN, from whose result PBE0 went on.", "Formation energy: −1.470 eV per atom, from bcc Ba (space group Im-3m), bcc Ta (space group Im-3m) and trigonal Se (space group P3_121).", "Magnetism: no moments.", "r²SCAN had relaxed the crystal to 29.36 Å³ per atom.", "Band gap (PBE0): 2.58 eV, direct, at Γ. On this structure r²SCAN's gap is 1.50 eV, and direct. PBE0 is meant for wide gaps. In our tests, those that it put under 5 eV were 0.5 eV too wide on average, though ZnO's and AgCl's were a little too narrow."]}, "run_times": {"this_calculation": ["The learned potential PET-MAD, first guess at the structure, which DFT may not use (56 atoms): 14 s on 4 vCPUs (AMD EPYC).", "r²SCAN single point, 4 runs (56 atoms): from 21 s (2 k-points) to 5.2 min (30 k-points) on 4 vCPUs, summing to 7.9 min.", "r²SCAN single point, 3 runs (56 atoms): from 29 s (6 k-points, spin-polarised) to 82 s (30 k-points) on 16 vCPUs (AMD EPYC), summing to 2.7 min.", "r²SCAN relaxation, 3 runs (56 atoms): from 29 s (2 k-points, 9 steps) to 6.0 min (30 k-points, 10 steps) on 16 vCPUs, summing to 7.6 min.", "r²SCAN relaxation (56 atoms, 4 k-points, 8 steps): 92 s on 4 vCPUs (AMD EPYC 9R45).", "PBE0 relaxation (56 atoms, 2 k-points, 9 steps): 2.5 min on 32 vCPUs (AMD EPYC).", "PBE0 single point (56 atoms, 2 k-points): 55 s on 32 vCPUs (AMD EPYC).", "r²SCAN single point with band energies, 2 runs (56 atoms, 6 k-points): 67 s (bands at 18 k-points) and 1.9 min (bands at 32 k-points) on 16 vCPUs (AMD EPYC).", "PBE0 single point with band energies (56 atoms, 4 k-points, bands at 2 k-points): 2.3 min on 32 vCPUs (AMD EPYC).", "Together these used 7.2 vCPU-hours."]}}